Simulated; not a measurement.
{"material": "amorphous Nb₀.₇Ti₀.₃O₁.₄₃N₀.₆₁ on Si", "family": "amorphous insulators on silicon, germanium and other cubic channels", "design": {"channel": "Si", "host": "Nb", "guest": "Ti", "share": 0.3, "nitrogen": 0.3}, "what": "one periodic stack of amorphous Nb₀.₇Ti₀.₃O₁.₄₃N₀.₆₁ and Si(001), with two interfaces", "formula": "Nb28Ti12N28O68Si88", "method": "A stack is periodic, with two abrupt interfaces on Si(001), and has no native oxide, interlayer, hydrogen or fixed charge. The insulator has just enough extra anions to take the electrons of the faces' cut bonds. The insulator was melted and quenched between the faces by the learned potential PET-MAD, with every mass set to 25 u, under restraints that keep the channel whole, its back bonds free of anions, the anions apart and the film unpolarised. Then r²SCAN relaxed it for up to about eight steps at one k-point, with the channel's inner planes held, and lined up the two sides by the potentials at their atoms. The insulator's edges are medians over 6 cells of the glass alone, which PET-MAD quenched and r²SCAN relaxed. They are from PBE0 with 1/ε∞ of exact exchange, in one snapshot of PET-MAD's zero-point and 300 K vibrations. The channel's edges are HSE06's at r²SCAN's lattice, with the valence edge raised as spin–orbit coupling raises r²SCAN's. The code is our DFT code, but for the channel's lattice and spin–orbit shift and the glass's ε∞, which are VASP's.", "check_against_measurements": {"summary": "This method failed its check, against internal photoemission from one group on 12 channels and photoemission from seven groups on silicon. Between channels, a change in the insulator's conduction edge over the channel's valence edge was 0.68 eV off (root mean square), where 0.5 was allowed and predicting no change gives 0.70. A change of insulator was 0.69 eV off for electrons, against 0.64, and 0.87 for holes, against 0.92. Without silica, both were about twice as far off as predicting no change. Against internal photoemission, the conduction edges of insulators other than silica lay 0.5 eV too low on silicon, on average, and 0.5 eV too high on germanium. Barriers for holes were 0.7 eV too high on average, and Al₂O₃'s and HfO₂'s on silicon 0.9 to 2.3 eV too high. Nine of the alloy channels weren't compared, SiGe among them. The channel's gap, which the barrier for electrons subtracts, is unchecked, as are the density, the permittivity and the bonds.", "properties": {}}, "caveats": ["The potential feels no long-range field, and it sets where the ions near the interface end up, and so the interface's dipole. Melting eight pairs again in r²SCAN moved their mean barriers by up to 0.7 eV, and the standard errors leave that out.", "A stack has a gap if r²SCAN gives it over 0.3 eV at its one k-point. The others are averaged in, and the mean is unsound if they are the majority.", "By our own rule, a cell is partly crystallised if its cations' strongest Bragg peak is over half a perfect crystal's. Glassy ones have 0.15 to 0.4 of it, and some lie between.", "The hybrid's gaps of these glasses can miss those of real films by about 2 eV either way. Silica's is 9.9 eV against a measured 8.9 (Afanas'ev and Stesmans, 2000)."], "this_stack": {"electron_barrier_ev": null, "hole_barrier_ev": null, "r2scan_gap_at_one_k_point_ev": 0.022}, "mean_of_all_stacks": {"electron_barrier_ev": null, "hole_barrier_ev": null, "percent_with_a_gap": 20.0}, "partly_crystallised": false, "strongest_bragg_peak_of_the_cations": 0.252, "mean_atom_of_the_channel_faces": {"bonds_to_insulator_anions": 2.062, "bonds_to_insulator_cations": 0.0, "bonds_along_the_face": 0.0, "share_with_under_four_bonds": 0.0}, "largest_force_left_ev_angstrom": 0.079, "quench_ps": 13.8, "structure_from_learned_potential": {"lattice_angstrom": [[10.88, 0.0, 0.0], [0.0, 10.88, 0.0], [0.0, 0.0, 33.003]], "sites_fractional": [["Si", 0.024, 0.9884, 0.42], ["Si", 0.2031, 0.2202, 0.4163], ["Si", 0.9731, 0.4937, 0.4097], ["Si", 0.292, 0.7844, 0.4125], ["Si", 0.4934, 0.9914, 0.4092], ["Si", 0.7656, 0.287, 0.4088], ["Si", 0.5192, 0.5159, 0.4108], ["Si", 0.7106, 0.7379, 0.4149], ["Si", 0.1186, 0.3746, 0.3729], ["Si", 0.3652, 0.1297, 0.374], ["Si", 0.1385, 0.881, 0.3712], ["Si", 0.3766, 0.6268, 0.3715], ["Si", 0.6245, 0.3822, 0.3667], ["Si", 0.8748, 0.1135, 0.3778], ["Si", 0.6219, 0.8756, 0.3681], ["Si", 0.8667, 0.6397, 0.3723], ["Si", 0.9951, 0.2436, 0.332], ["Si", 0.2538, 0.0049, 0.3288], ["Si", 0.0036, 0.7554, 0.3316], ["Si", 0.2486, 0.4989, 0.3315], ["Si", 0.4954, 0.2496, 0.3307], ["Si", 0.7531, 0.0019, 0.3307], ["Si", 0.4988, 0.7478, 0.3285], ["Si", 0.7535, 0.5081, 0.3285], ["Si", 0.125, 0.125, 0.2885], ["Si", 0.375, 0.375, 0.2885], ["Si", 0.125, 0.625, 0.2885], ["Si", 0.375, 0.875, 0.2885], ["Si", 0.625, 0.125, 0.2885], ["Si", 0.875, 0.375, 0.2885], ["Si", 0.625, 0.625, 0.2885], ["Si", 0.875, 0.875, 0.2885], ["Si", 0.0, 0.0, 0.2472], ["Si", 0.25, 0.25, 0.2472], ["Si", 0.0, 0.5, 0.2472], ["Si", 0.25, 0.75, 0.2472], ["Si", 0.5, 0.0, 0.2472], ["Si", 0.75, 0.25, 0.2472], ["Si", 0.5, 0.5, 0.2472], ["Si", 0.75, 0.75, 0.2472], ["Si", 0.125, 0.375, 0.206], ["Si", 0.375, 0.125, 0.206], ["Si", 0.125, 0.875, 0.206], ["Si", 0.375, 0.625, 0.206], ["Si", 0.625, 0.375, 0.206], ["Si", 0.875, 0.125, 0.206], ["Si", 0.625, 0.875, 0.206], ["Si", 0.875, 0.625, 0.206], ["Si", 0.0, 0.25, 0.1648], ["Si", 0.25, 0.0, 0.1648], ["Si", 0.0, 0.75, 0.1648], ["Si", 0.25, 0.5, 0.1648], ["Si", 0.5, 0.25, 0.1648], ["Si", 0.75, 0.0, 0.1648], ["Si", 0.5, 0.75, 0.1648], ["Si", 0.75, 0.5, 0.1648], ["Si", 0.125, 0.125, 0.1236], ["Si", 0.375, 0.375, 0.1236], ["Si", 0.125, 0.625, 0.1236], ["Si", 0.375, 0.875, 0.1236], ["Si", 0.625, 0.125, 0.1236], ["Si", 0.875, 0.375, 0.1236], ["Si", 0.625, 0.625, 0.1236], ["Si", 0.875, 0.875, 0.1236], ["Si", 0.0025, 0.0044, 0.0812], ["Si", 0.2509, 0.2483, 0.0817], ["Si", 0.0005, 0.504, 0.0841], ["Si", 0.2435, 0.7517, 0.0775], ["Si", 0.4962, 0.0027, 0.0858], ["Si", 0.75, 0.2499, 0.0818], ["Si", 0.4949, 0.5025, 0.079], ["Si", 0.75, 0.7477, 0.0844], ["Si", 0.1205, 0.3762, 0.0439], ["Si", 0.394, 0.1348, 0.0437], ["Si", 0.1128, 0.8859, 0.0341], ["Si", 0.3709, 0.6276, 0.0336], ["Si", 0.6216, 0.3686, 0.0394], ["Si", 0.8798, 0.1276, 0.0397], ["Si", 0.6181, 0.8732, 0.0482], ["Si", 0.8806, 0.6326, 0.0434], ["Si", 0.9716, 0.2886, 0.0], ["Si", 0.2433, 0.9548, 0.98], ["Si", 0.9474, 0.7897, 0.9963], ["Si", 0.2491, 0.4742, 0.998], ["Si", 0.5491, 0.2005, 0.9978], ["Si", 0.7453, 0.9908, 0.0087], ["Si", 0.4766, 0.7987, 0.0], ["Si", 0.7649, 0.4935, 0.0063], ["O", 0.2015, 0.7976, 0.6984], ["O", 0.2612, 0.2891, 0.4566], ["O", 0.9203, 0.511, 0.914], ["O", 0.0512, 0.3806, 0.8606], ["O", 0.9803, 0.3483, 0.4995], ["N", 0.0871, 0.6221, 0.53], ["Nb", 0.2426, 0.4038, 0.8394], ["O", 0.2739, 0.267, 0.733], ["O", 0.8523, 0.8262, 0.5445], ["O", 0.3662, 0.8551, 0.8627], ["N", 0.876, 0.6061, 0.8332], ["Ti", 0.9122, 0.674, 0.8842], ["O", 0.6808, 0.2805, 0.4499], ["O", 0.0274, 0.4456, 0.704], ["O", 0.725, 0.7992, 0.4596], ["O", 0.8173, 0.6056, 0.5021], ["O", 0.5866, 0.0146, 0.8263], ["O", 0.0907, 0.9071, 0.5738], ["O", 0.6148, 0.0002, 0.5186], ["Ti", 0.6699, 0.1677, 0.7256], ["O", 0.4752, 0.2076, 0.5074], ["Nb", 0.9465, 0.5323, 0.6162], ["O", 0.71, 0.588, 0.9723], ["O", 0.3784, 0.9149, 0.9972], ["O", 0.2076, 0.2211, 0.5858], ["N", 0.5274, 0.1749, 0.6838], ["O", 0.4699, 0.7037, 0.7023], ["N", 0.5124, 0.1074, 0.5948], ["O", 0.2505, 0.0958, 0.9618], ["O", 0.9645, 0.8295, 0.8672], ["Nb", 0.3322, 0.2266, 0.9336], ["O", 0.812, 0.3464, 0.8156], ["Nb", 0.9021, 0.1105, 0.6499], ["O", 0.3356, 0.0236, 0.7007], ["Ti", 0.8442, 0.4641, 0.7132], ["Nb", 0.5001, 0.6301, 0.8148], ["O", 0.3112, 0.337, 0.6537], ["Nb", 0.9947, 0.1801, 0.4896], ["O", 0.7413, 0.3358, 0.7321], ["N", 0.8393, 0.1104, 0.7015], ["Nb", 0.482, 0.3384, 0.6602], ["Nb", 0.083, 0.721, 0.4742], ["O", 0.6132, 0.7682, 0.7902], ["N", 0.4909, 0.8773, 0.6374], ["Nb", 0.3077, 0.8808, 0.81], ["O", 0.4678, 0.4533, 0.453], ["Ti", 0.9784, 0.8777, 0.8158], ["N", 0.3526, 0.6495, 0.5882], ["Nb", 0.4345, 0.0264, 0.6457], ["N", 0.5412, 0.2272, 0.7647], ["Ti", 0.7083, 0.7458, 0.9533], ["N", 0.8129, 0.8688, 0.9818], ["Nb", 0.4642, 0.0361, 0.5433], ["N", 0.312, 0.4344, 0.5316], ["O", 0.4973, 0.2284, 0.9524], ["O", 0.3961, 0.8872, 0.4266], ["Nb", 0.7703, 0.6632, 0.7776], ["O", 0.3193, 0.3596, 0.9768], ["N", 0.3688, 0.7362, 0.7806], ["N", 0.2382, 0.7196, 0.4554], ["O", 0.2559, 0.0131, 0.6288], ["O", 0.2152, 0.8605, 0.9426], ["N", 0.5406, 0.7929, 0.9515], ["Nb", 0.318, 0.6917, 0.7264], ["O", 0.2875, 0.049, 0.5309], ["Nb", 0.454, 0.1611, 0.8347], ["O", 0.4352, 0.8797, 0.5602], ["Ti", 0.6069, 0.6195, 0.6846], ["Nb", 0.1691, 0.9607, 0.6823], ["O", 0.9013, 0.5291, 0.7637], ["O", 0.9998, 0.7362, 0.9526], ["O", 0.5454, 0.6749, 0.8678], ["Ti", 0.4487, 0.7595, 0.9028], ["O", 0.241, 0.3531, 0.9001], ["O", 0.0232, 0.9607, 0.6505], ["Nb", 0.3982, 0.1499, 0.7425], ["N", 0.0088, 0.271, 0.7612], ["O", 0.7657, 0.7291, 0.9033], ["N", 0.0127, 0.8684, 0.4542], ["N", 0.3603, 0.0374, 0.7889], ["Nb", 0.6485, 0.2309, 0.5901], ["O", 0.0134, 0.5648, 0.4515], ["Nb", 0.1383, 0.3863, 0.7429], ["O", 0.6518, 0.0936, 0.9872], ["Ti", 0.1769, 0.0602, 0.5694], ["O", 0.7879, 0.2194, 0.6237], ["O", 0.0866, 0.0333, 0.7257], ["N", 0.387, 0.1416, 0.8855], ["O", 0.699, 0.2389, 0.5365], ["O", 0.0416, 0.2188, 0.6497], ["O", 0.836, 0.4751, 0.6573], ["Nb", 0.6783, 0.1394, 0.4852], ["O", 0.0427, 0.115, 0.5389], ["Nb", 0.9369, 0.863, 0.5919], ["O", 0.5801, 0.0573, 0.4425], ["O", 0.942, 0.7099, 0.6192], ["Nb", 0.4981, 0.7383, 0.5929], ["N", 0.7472, 0.6248, 0.72], ["O", 0.5418, 0.466, 0.6921], ["O", 0.2664, 0.5352, 0.7253], ["Nb", 0.9479, 0.4526, 0.8168], ["O", 0.8759, 0.3834, 0.421], ["N", 0.1212, 0.4739, 0.6075], ["Ti", 0.165, 0.3145, 0.6268], ["O", 0.6113, 0.6567, 0.6319], ["N", 0.5595, 0.3634, 0.6104], ["N", 0.8357, 0.8347, 0.783], ["Nb", 0.0601, 0.422, 0.9199], ["Nb", 0.9486, 0.1173, 0.7555], ["N", 0.8448, 0.1051, 0.478], ["O", 0.7698, 0.1053, 0.7751], ["O", 0.1423, 0.8481, 0.8018], ["Nb", 0.6749, 0.9457, 0.7845], ["Ti", 0.7372, 0.7452, 0.5128], ["O", 0.1038, 0.6276, 0.8845], ["O", 0.8316, 0.9861, 0.611], ["O", 0.3387, 0.6541, 0.9204], ["N", 0.8798, 0.4811, 0.5697], ["N", 0.1519, 0.5315, 0.9599], ["Ti", 0.6537, 0.3496, 0.7952], ["O", 0.5758, 0.2895, 0.84], ["O", 0.034, 0.2825, 0.9534], ["N", 0.3156, 0.2723, 0.8179], ["O", 0.6192, 0.6206, 0.4235], ["N", 0.093, 0.1252, 0.4398], ["Nb", 0.1653, 0.6884, 0.9319], ["Nb", 0.2244, 0.5531, 0.5632], ["O", 0.5994, 0.9925, 0.7368], ["O", 0.6083, 0.7143, 0.547], ["O", 0.8624, 0.3886, 0.99], ["N", 0.6239, 0.5259, 0.7939], ["Ti", 0.947, 0.5098, 0.5187], ["Nb", 0.3866, 0.3479, 0.4905], ["O", 0.9848, 0.0407, 0.8072], ["O", 0.3716, 0.5248, 0.8314], ["N", 0.1309, 0.4661, 0.7943]]}, "structure_after_r2scan": {"lattice_angstrom": [[10.88, 0.0, 0.0], [0.0, 10.88, 0.0], [0.0, 0.0, 33.003]], "sites_fractional": [["Si", 0.0223, 0.9826, 0.4174], ["Si", 0.2052, 0.2141, 0.4151], ["Si", 0.9739, 0.4875, 0.4097], ["Si", 0.292, 0.7805, 0.4122], ["Si", 0.4922, 0.9846, 0.408], ["Si", 0.7679, 0.2832, 0.4076], ["Si", 0.5221, 0.5122, 0.4097], ["Si", 0.7137, 0.7309, 0.4137], ["Si", 0.1197, 0.3708, 0.373], ["Si", 0.3666, 0.1259, 0.3736], ["Si", 0.1402, 0.8762, 0.3703], ["Si", 0.377, 0.6232, 0.3719], ["Si", 0.6267, 0.379, 0.3659], ["Si", 0.8738, 0.1104, 0.3773], ["Si", 0.6229, 0.8703, 0.3679], ["Si", 0.8697, 0.6349, 0.3723], ["Si", 0.9944, 0.2421, 0.3317], ["Si", 0.2533, 0.003, 0.3283], ["Si", 0.0034, 0.7532, 0.331], ["Si", 0.248, 0.4971, 0.3313], ["Si", 0.4951, 0.2483, 0.3302], ["Si", 0.7513, 0.0001, 0.3303], ["Si", 0.4975, 0.7452, 0.3283], ["Si", 0.7535, 0.5073, 0.328], ["Si", 0.125, 0.125, 0.2885], ["Si", 0.375, 0.375, 0.2885], ["Si", 0.125, 0.625, 0.2885], ["Si", 0.375, 0.875, 0.2885], ["Si", 0.625, 0.125, 0.2885], ["Si", 0.875, 0.375, 0.2885], ["Si", 0.625, 0.625, 0.2885], ["Si", 0.875, 0.875, 0.2885], ["Si", 0.0, 0.0, 0.2472], ["Si", 0.25, 0.25, 0.2472], ["Si", 0.0, 0.5, 0.2472], ["Si", 0.25, 0.75, 0.2472], ["Si", 0.5, 0.0, 0.2472], ["Si", 0.75, 0.25, 0.2472], ["Si", 0.5, 0.5, 0.2472], ["Si", 0.75, 0.75, 0.2472], ["Si", 0.125, 0.375, 0.206], ["Si", 0.375, 0.125, 0.206], ["Si", 0.125, 0.875, 0.206], ["Si", 0.375, 0.625, 0.206], ["Si", 0.625, 0.375, 0.206], ["Si", 0.875, 0.125, 0.206], ["Si", 0.625, 0.875, 0.206], ["Si", 0.875, 0.625, 0.206], ["Si", 0.0, 0.25, 0.1648], ["Si", 0.25, 0.0, 0.1648], ["Si", 0.0, 0.75, 0.1648], ["Si", 0.25, 0.5, 0.1648], ["Si", 0.5, 0.25, 0.1648], ["Si", 0.75, 0.0, 0.1648], ["Si", 0.5, 0.75, 0.1648], ["Si", 0.75, 0.5, 0.1648], ["Si", 0.125, 0.125, 0.1236], ["Si", 0.375, 0.375, 0.1236], ["Si", 0.125, 0.625, 0.1236], ["Si", 0.375, 0.875, 0.1236], ["Si", 0.625, 0.125, 0.1236], ["Si", 0.875, 0.375, 0.1236], ["Si", 0.625, 0.625, 0.1236], ["Si", 0.875, 0.875, 0.1236], ["Si", 0.0037, 0.0039, 0.0814], ["Si", 0.2521, 0.247, 0.0819], ["Si", 0.0018, 0.5027, 0.0841], ["Si", 0.2447, 0.7497, 0.0773], ["Si", 0.498, 0.9998, 0.0855], ["Si", 0.751, 0.249, 0.0818], ["Si", 0.496, 0.4997, 0.0788], ["Si", 0.7522, 0.7457, 0.0846], ["Si", 0.121, 0.3735, 0.044], ["Si", 0.3943, 0.1323, 0.0436], ["Si", 0.1163, 0.8853, 0.0347], ["Si", 0.3714, 0.6238, 0.0329], ["Si", 0.6231, 0.3669, 0.0389], ["Si", 0.8799, 0.1254, 0.0397], ["Si", 0.6204, 0.8693, 0.048], ["Si", 0.8826, 0.6313, 0.0434], ["Si", 0.9717, 0.2864, 0.0008], ["Si", 0.2494, 0.9476, 0.9804], ["Si", 0.9505, 0.7885, 0.9973], ["Si", 0.2492, 0.4679, 0.9974], ["Si", 0.5502, 0.1979, 0.9978], ["Si", 0.7462, 0.987, 0.0085], ["Si", 0.4807, 0.7927, 0.9992], ["Si", 0.7672, 0.4926, 0.0068], ["O", 0.2098, 0.7826, 0.6971], ["O", 0.2616, 0.2789, 0.4566], ["O", 0.9249, 0.5064, 0.914], ["O", 0.0511, 0.3782, 0.8595], ["O", 0.999, 0.336, 0.4985], ["N", 0.0905, 0.6085, 0.5302], ["Nb", 0.2449, 0.3986, 0.8388], ["O", 0.2852, 0.2443, 0.7315], ["O", 0.8683, 0.8078, 0.5405], ["O", 0.3613, 0.8446, 0.8614], ["N", 0.8776, 0.5865, 0.8298], ["Ti", 0.9145, 0.6614, 0.8796], ["O", 0.6791, 0.2731, 0.448], ["O", 0.0447, 0.4258, 0.7021], ["O", 0.7321, 0.7921, 0.4586], ["O", 0.8208, 0.5906, 0.5002], ["O", 0.5919, 0.0052, 0.8256], ["O", 0.1065, 0.8819, 0.5716], ["O", 0.6226, 0.9893, 0.5162], ["Ti", 0.6855, 0.1552, 0.7234], ["O", 0.4774, 0.1958, 0.5056], ["Nb", 0.9575, 0.5114, 0.6123], ["O", 0.7127, 0.5844, 0.9718], ["O", 0.3863, 0.9118, 0.9974], ["O", 0.2193, 0.2016, 0.5806], ["N", 0.5407, 0.1583, 0.6801], ["O", 0.4753, 0.6883, 0.7011], ["N", 0.5176, 0.0946, 0.5909], ["O", 0.2553, 0.0872, 0.9609], ["O", 0.9662, 0.8162, 0.8622], ["Nb", 0.3368, 0.2197, 0.9335], ["O", 0.8134, 0.3294, 0.812], ["Nb", 0.9088, 0.089, 0.6456], ["O", 0.345, 0.0056, 0.6973], ["Ti", 0.8536, 0.4478, 0.7101], ["Nb", 0.5061, 0.6211, 0.8147], ["O", 0.32, 0.3071, 0.6504], ["Nb", 0.0036, 0.168, 0.4882], ["O", 0.7497, 0.3191, 0.7277], ["N", 0.8453, 0.0898, 0.6975], ["Nb", 0.4907, 0.3197, 0.6583], ["Nb", 0.0803, 0.7192, 0.4739], ["O", 0.6227, 0.7565, 0.792], ["N", 0.501, 0.8638, 0.6355], ["Nb", 0.3095, 0.8681, 0.8083], ["O", 0.4691, 0.4467, 0.4514], ["Ti", 0.9814, 0.8594, 0.8104], ["N", 0.359, 0.638, 0.586], ["Nb", 0.4439, 0.0133, 0.6423], ["N", 0.5441, 0.2198, 0.7634], ["Ti", 0.714, 0.7409, 0.9517], ["N", 0.8162, 0.8654, 0.9816], ["Nb", 0.4703, 0.0219, 0.5391], ["N", 0.3171, 0.4227, 0.5301], ["O", 0.5015, 0.2276, 0.9519], ["O", 0.3947, 0.8837, 0.427], ["Nb", 0.7767, 0.646, 0.7754], ["O", 0.3182, 0.3514, 0.9769], ["N", 0.3786, 0.7274, 0.7794], ["N", 0.2342, 0.7155, 0.4549], ["O", 0.2638, 0.9981, 0.6263], ["O", 0.2262, 0.8495, 0.9437], ["N", 0.5433, 0.784, 0.9505], ["Nb", 0.3245, 0.6764, 0.7254], ["O", 0.293, 0.0291, 0.5258], ["Nb", 0.4577, 0.1515, 0.8339], ["O", 0.442, 0.8687, 0.5586], ["Ti", 0.6097, 0.6008, 0.6823], ["Nb", 0.1787, 0.9449, 0.679], ["O", 0.9099, 0.5156, 0.7602], ["O", 0.0078, 0.7341, 0.9544], ["O", 0.5472, 0.6655, 0.8683], ["Ti", 0.4481, 0.7509, 0.9022], ["O", 0.2394, 0.3418, 0.8993], ["O", 0.0334, 0.9398, 0.6471], ["Nb", 0.4123, 0.1273, 0.7402], ["N", 0.0134, 0.256, 0.7601], ["O", 0.7743, 0.722, 0.9021], ["N", 0.0097, 0.863, 0.452], ["N", 0.3644, 0.0272, 0.7885], ["Nb", 0.6525, 0.2175, 0.5868], ["O", 0.0152, 0.5589, 0.4517], ["Nb", 0.1506, 0.3654, 0.7411], ["O", 0.6517, 0.0895, 0.9873], ["Ti", 0.1843, 0.0399, 0.5649], ["O", 0.7936, 0.1945, 0.6193], ["O", 0.0943, 0.0221, 0.721], ["N", 0.3914, 0.1352, 0.8853], ["O", 0.7013, 0.233, 0.5334], ["O", 0.0492, 0.1967, 0.6445], ["O", 0.8517, 0.4535, 0.6545], ["Nb", 0.6815, 0.1324, 0.4824], ["O", 0.0463, 0.0911, 0.5372], ["Nb", 0.9506, 0.8413, 0.5886], ["O", 0.5823, 0.0475, 0.4412], ["O", 0.9501, 0.6894, 0.6159], ["Nb", 0.5056, 0.7247, 0.5906], ["N", 0.7506, 0.6021, 0.7175], ["O", 0.5424, 0.4493, 0.6913], ["O", 0.2782, 0.5186, 0.7255], ["Nb", 0.9526, 0.4313, 0.8121], ["O", 0.8756, 0.3793, 0.4224], ["N", 0.1327, 0.4528, 0.6052], ["Ti", 0.1755, 0.2908, 0.6223], ["O", 0.6135, 0.6375, 0.6298], ["N", 0.572, 0.3516, 0.6094], ["N", 0.8391, 0.8174, 0.7779], ["Nb", 0.0616, 0.4136, 0.9198], ["Nb", 0.9547, 0.1013, 0.7517], ["N", 0.85, 0.1021, 0.4762], ["O", 0.7767, 0.086, 0.7713], ["O", 0.1468, 0.8302, 0.7965], ["Nb", 0.6732, 0.933, 0.7831], ["Ti", 0.7453, 0.7314, 0.5105], ["O", 0.1053, 0.6268, 0.8833], ["O", 0.8414, 0.9609, 0.608], ["O", 0.3399, 0.6438, 0.9194], ["N", 0.8859, 0.4602, 0.5667], ["N", 0.1522, 0.5232, 0.9591], ["Ti", 0.6515, 0.3357, 0.7939], ["O", 0.5796, 0.2782, 0.8398], ["O", 0.0334, 0.2762, 0.9541], ["N", 0.3195, 0.2665, 0.8192], ["O", 0.6211, 0.6158, 0.4242], ["N", 0.0958, 0.1168, 0.4376], ["Nb", 0.1659, 0.6818, 0.9316], ["Nb", 0.2299, 0.5399, 0.5614], ["O", 0.5872, 0.9838, 0.7382], ["O", 0.6157, 0.7036, 0.5452], ["O", 0.8646, 0.3878, 0.9904], ["N", 0.6232, 0.5137, 0.7922], ["Ti", 0.955, 0.4965, 0.5159], ["Nb", 0.3914, 0.3378, 0.4882], ["O", 0.9879, 0.0219, 0.8031], ["O", 0.3743, 0.5184, 0.8315], ["N", 0.1352, 0.4502, 0.7919]]}, "definitions": "The barrier for holes is the channel's valence edge less the insulator's, and that for electrons is the insulator's conduction edge less the channel's. By our own rule, the glass's valence edge passes over one filled level for every 20 anions, which in oxides usually puts it 0.2 to 0.7 eV under the highest, and with nitrogen can put it further. Its conduction edge passes over up to as many empty levels that are spread over fewer than ten atoms.", "notes_on_the_results": {"why_null": "Most of this design's stacks have no gap, so charge can cross their interfaces and pin the line-up. The mean barriers are left null, as are those of each stack with no gap."}, "run_times": ["r²SCAN and HSE06 on the channel's crystal in our DFT code (8 atoms): 26 s on 16 vCPUs (Intel Xeon).", "melt, quench and vibrations of the glass with PET-MAD, 6 runs (104 atoms): 1,913 to 2,524 s each on 4 vCPUs (AMD EPYC).", "r²SCAN relaxation of the glass in our DFT code, 6 runs (104 atoms): 261 to 782 s each on 16 vCPUs (AMD EPYC, Intel Xeon).", "levels of the glass in our DFT code, once with HSE06 and twice with dielectric-dependent PBE0, 6 runs (104 atoms): 285 to 558 s each on 16 vCPUs (AMD EPYC, Intel Xeon).", "melt and quench of the insulator on the channel with PET-MAD, 10 runs (224 atoms): 581 to 1,327 s each on 16 vCPUs (AMD EPYC, Intel Xeon).", "r²SCAN relaxation of the stack in our DFT code, 10 runs (224 atoms): 144 to 467 s each on 16 vCPUs (AMD EPYC, Intel Xeon)."]}